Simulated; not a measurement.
{"formula": "Sc2MgIn5", "space_group": "Amm2", "property": "optical response and colour of a metal", "method": {"name": "r²SCAN", "program": "dft", "known_error": "In our tests on 21 metals, its reflectance near 633 nm missed the measured one by 4 percentage points in the median, but by 19 to 28 in copper, TiN and AuAl₂, and in an earlier test by 38 in VN."}, "notes": ["The spectrum is that of independent particles, without local fields or spin–orbit coupling. The free electrons' damping isn't calculated, but taken as 0.1 eV. The transitions between bands are smeared by 0.1 eV, and their lifetimes, which would smooth peaks and dips, are left out.", "A reflectance is a flat surface's at normal incidence, and the colour is that of its mirror reflection in daylight. They and ε are means over polarisations. The film is free-standing and has that mean ε, and the sunlight is AM1.5G. The sphere is far smaller than the wavelength, and a value for a range is a mean over photon energy. The dip is the lowest clear local minimum from 390 to 750 nm, and its place is only rough.", "The lowest plasmon is taken as the first energy at which ε₁ rises through zero with an ε₂ under 2, or under 5 if that zero is sharp. The strongest peak of energy loss can lie far higher. Over 8 eV ε₁ often grazes zero, so the plasmon can be many eV wide, and another zero could have counted. Its energy hasn't been tested against measurement."], "structure": {"cell": {"a": 5.214, "b": 6.42, "c": 10.739}, "sites": [["Sc", "2a", 0, 0, 0], ["Sc", "2b", 0.5, 0, 0.3238], ["Mg", "2a", 0, 0, 0.5016], ["In", "2b", 0.5, 0, 0.8286], ["In", "4d", 0, 0.2473, 0.7496], ["In", "4e", 0.5, 0.2427, 0.5749]], "relaxed_in": "r²SCAN", "starting_structure": "a calculated one from the Open Quantum Materials Database"}, "values": {"unscreened_plasma_energy_of_free_electrons_eV": 4.29, "least_unscreened_plasma_energy_over_polarisations_eV": 4.17, "polarisation_of_plasmon_and_onset": "none, as they are those of the mean ε", "lowest_plasmon_eV": 12.19, "interband_onset_eV": null, "reflectance_percent": {"450 nm": 56, "550 nm": 64, "633 nm": 66, "650 nm": 66}, "permittivity_at_633_nm": {"ε1": -10, "ε2": 29}, "dip_in_reflectance": {"wavelength_nm": 440, "reflectance_percent": 55}, "interband_ε2": {"0.5 eV": 57, "0.75 eV": 60, "1 eV": 60, "1.25 eV": 47, "1.5 eV": 35, "2 eV": 27, "3 eV": 17, "5 eV": 5.5}, "plasmonic_quality_−ε1/ε2_at_633_nm": 0.35, "colour_CIELAB": {"L*": 84, "a*": 0, "b*": 6, "C*": 6}, "sunlight_absorbed_by_an_opaque_piece_percent": 34, "daylight_through_a_10_nm_film_percent": 18, "width_of_hyperbolic_range_eV": 0.0, "absorption_of_a_small_sphere_in_water_um2_per_um3": {"400 to 700 nm": 13, "700 to 1350 nm": 3.5}, "mean_interband_ε2_from_800_to_2500_nm": 52}, "ground_state": {"method": "r²SCAN", "program": "dft", "energy_above_hull_meV_per_atom": 79, "magnetic_order": "none"}, "notes_on_the_results": {"notes": ["The free electrons' plasma energy is 4.29 eV (4.3 along a, 4.2 along b and 4.4 along c). The mean ε₁ first rises through zero at 0.66 eV, but with an ε₂ of 63 that is too damped to count as a plasmon. The lowest zero that is sharp, or has little loss, is the plasmon at 12.19 eV.", "The mean ε₂ of the transitions between bands is already over 1 at 0.3 eV, the lowest energy that is looked at, so no onset is given. A clear window, in which it stays under 1 just above the plasmon, is looked for only where the plasmon lies under 5 eV.", "At 633 nm, depending on the polarisation, it reflects 69% along a, 64% along b and 65% along c, a contrast of 6 points by the unrounded values.", "The absorption of a small sphere of it in water has no strong, clear peak between 0.5 and 5 eV, but rises to 52 μm² per μm³ by 5 eV. The sphere's plasmon needs ε₁ near −3.5 and a small ε₂.", "From 0.56 eV to 0.99 eV, ε₁ is negative for one polarisation and positive for another. But to count as hyperbolic it has to be larger in size than ε₂ in both, and no such range is 0.05 eV wide. Within that stretch it comes nearest at 0.64 eV, where ε is 14 + 68i along a, −6.3 + 58i along b and −12 + 62i along c.", "The remaining notes are on the crystal's structure and ground state.", "The crystal lies 79 meV per atom above another structure of this formula, one built by analogy with a form of Sc₂CdIn₅, in space group Pbam."]}, "run_times": {"this_property": ["r²SCAN single point with independent-particle optics (8 atoms, 336 k-points, 168-point k-mesh for the optics, 111 bands, k·p interpolation between the k-points): 2.2 min on 4 vCPUs (Intel Xeon)."]}}